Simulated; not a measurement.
{"formula": "Ag2Ga8Al", "space_group": "C2/m", "property": "relaxed structure and formation energy", "method": {"name": "r²SCAN", "program": "dft", "known_error": "On alloys and other crystals with few anions or none in our tests, it missed measured formation enthalpies by 0.05 eV per atom and volumes by 1.5% on average. Its competing phases and elements may have used any of our builds. Put on one zero, their energies agreed within 0.13 meV per atom in nine of ten, but about one magnetic run in fifty ended in another state."}, "notes": ["A learned potential took the relaxation's first steps, and DFT finished it. No distortion of lower symmetry was looked for, except any that an order of spins or orbitals brings, so the crystal may be unstable against one.", "The hull is built from a list of measured and predicted phases of these elements, in the same method. Most of those were relaxed by a learned potential and then loosely by DFT, which in a few left the potential's cell as it was.", "In our tests the cohesive energies of 22 transition metals missed by 0.4 eV per atom on average, and a compound carries its elements' errors in proportion.", "The states at the Fermi level are averaged over about 0.1 eV.", "A label such as Ga1 counts that element's sites, in the structure's order.", "The formation energy is relative to fcc Ag, α-Ga and fcc Al.", "Our list of phases has no other structure of this formula, so none was compared."], "structure": {"cell": {"a": 11.034, "b": 8.287, "c": 4.66, "beta": 101.14}, "sites": [["Ag", "4i", 0.1293, 0, 0.5604], ["Ga", "4i", 0.2516, 0, 0.1255], ["Ga", "4i", 0.3751, 0, 0.6867], ["Ga", "8j", 0.0654, 0.2912, 0.7843], ["Al", "2a", 0, 0, 0]], "relaxed_in": "r²SCAN", "before_relaxation": {"source": "a calculated one from the Alexandria database", "space_group": "C2/m", "cell": {"a": 11.108, "b": 8.303, "c": 4.816, "beta": 101.36}, "sites": [["Ag", "4i", 0.1296, 0, 0.5453], ["Ga", "4i", 0.2502, 0, 0.109], ["Ga", "4i", 0.3759, 0, 0.6752], ["Ga", "8j", 0.0666, 0.2888, 0.7836], ["Al", "2a", 0, 0, 0]]}}, "values": {"formation_energy_eV_per_atom": 0.088, "energy_above_hull_meV_per_atom": 103, "cohesive_energy_eV_per_atom": 2.83, "band_gap_eV": 0.0, "states_at_fermi_level_per_eV_per_atom": 0.3, "unenhanced_sommerfeld_coefficient_mJ_per_K2_per_mol_of_atoms": 0.71, "density_g_per_cm3": 6.36, "volume_Å3_per_atom": 19.0, "magnetic_order": "none", "dimensions_of_bonding": 3, "is_polar": false, "nearest_neighbours_Å": {"Ga–Ga": 2.63, "Ag–Ga": 2.64, "Ag–Al": 2.71}, "neighbours": {"Ag": "5 Ga at 2.64 to 2.77 Å, 2 Al at 2.71 and 2.72 Å and 1 Ag at 2.80 Å", "Ga1": "4 Ga (2 at 2.63, 1 at 2.67 and 1 at 2.71 Å), 2 Ag at 2.64 and 2.72 Å and 1 Al at 2.72 Å", "Ga2": "1 Ag at 2.66 Å and 8 Ga at 2.67 to 2.98 Å", "Ga3": "6 Ga at 2.63 to 2.98 Å, 1 Al at 2.76 Å and 1 Ag at 2.77 Å", "Al": "4 Ag (2 at 2.71 and 2 at 2.72 Å) and 6 Ga (2 at 2.72 and 4 at 2.76 Å)"}, "lowest_mixture_of_other_formulas": [{"formula": "Ga", "share_of_atoms": 0.727}, {"formula": "Ag3Al", "space_group": "R3", "share_of_atoms": 0.182, "formation_energy_eV_per_atom": -0.064, "structure_is_from": "the Materials Project"}, {"formula": "AgAl", "space_group": "Pmmn", "share_of_atoms": 0.091, "formation_energy_eV_per_atom": -0.043, "structure_is_from": "Alexandria"}], "energy_above_that_mixture_meV_per_atom": 103}, "notes_on_the_results": {"notes": ["No moments survive from a start with parallel spins."]}, "run_times": {"relaxation_and_ground_state": ["The learned potential PET-MAD, first guess at the structure, which DFT may not use (11 atoms): 18 s on 4 vCPUs (AMD EPYC).", "r²SCAN single point, 2 runs (11 atoms): 12 s (175 k-points, light settings) and 14 s (54 k-points, spin-polarised) on 4 vCPUs (AMD EPYC).", "r²SCAN single point, 2 runs (11 atoms): 6 s (175 k-points, spin-polarised, light settings) and 10 s (441 k-points) on 16 vCPUs (AMD EPYC).", "r²SCAN relaxation, 2 runs (11 atoms): 16 s (192 k-points, 7 steps) and 43 s (441 k-points, 4 steps) on 16 vCPUs.", "r²SCAN single point with band energies (11 atoms, 243 k-points, bands at 300 k-points): 15 s on 16 vCPUs (AMD EPYC).", "Together these used 27 vCPU-minutes."]}}